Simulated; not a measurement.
{"formula": "SbPO2F6", "space_group": "P-1", "property": "orbital make-up of the electronic states", "method": {"name": "r²SCAN+rVV10, with Löwdin's projections of the states", "program": "our DFT code", "known_error": "In our tests on 61 crystals, our DFT code and VASP agreed within 0.05 eV on a centre and 1 point on a share nine times in ten, but another choice of orbitals often changes a share by 10 to 60% of itself, and typically moves a centre by 0.1 eV, or by 0.3 for an early metal's d and 0.7 for a metal's p."}, "notes": ["Our DFT code projects the states on free atoms' orbitals, made orthogonal by Löwdin's method, and our own script averages over energy, so counts and shares are approximate.", "A shell's centre is the mean energy of the middle 80% of its filled states, over all its element's atoms, and its marks are the means around their 10% and 90% points. Its count includes its share of the bonds, so a formally empty shell has one too.", "What a shell has below the lowest energy that is counted, as in the 2s bands of N, O and F, is left out, so its count can be short.", "Energies are from the valence-band top, and states are counted down to −12 eV, or −17 for Sb 5s. A shell may have gaps between its marks, so its centre is a mean and needn't be a level. Weight in a distant band can pull a mark far out, and the centre too.", "The shares of the highest filled and the lowest empty state are means over any states that are degenerate with them. Those within 0.3 eV can differ, since a flatter band nearby can outweigh that state.", "The rest of the states lies in shells that aren't named, such as most elements' outer s, or in no orbital, as between the atoms.", "These states are calculated without spin–orbit coupling, which would split Sb 5p.", "The remaining notes are on the crystal's structure and ground state.", "In a crystal of molecules, the gap in r²SCAN+rVV10 was typically 35 to 45% narrower than by G₀W₀ in our tests."], "structure": {"cell": {"a": 5.412, "b": 7.226, "c": 7.145, "alpha": 87.62, "beta": 77.6, "gamma": 84.26}, "sites": [["Sb", "2i", 0.0843, 0.2386, 0.2496], ["P", "2i", 0.2735, 0.8032, 0.3289], ["O", "2i", 0.054, 0.7263, 0.4664], ["O", "2i", 0.2885, 0.0099, 0.3263], ["F", "2i", 0.1126, 0.5476, 0.8038], ["F", "2i", 0.1801, 0.9138, 0.7432], ["F", "2i", 0.2277, 0.1845, -0.0064], ["F", "2i", 0.2657, 0.7388, 0.1315], ["F", "2i", 0.3512, 0.3724, 0.2778], ["F", "2i", 0.4781, 0.2862, 0.6314]], "relaxed_in": "r²SCAN+rVV10", "starting_structure": "a calculated one from the Materials Project"}, "values": {"filled_shells": {"Sb 5s": {"electrons_per_atom": 0.6, "centre_eV": -7.5, "lower_mark_eV": -9.2, "upper_mark_eV": -5.1}, "Sb 5p": {"electrons_per_atom": 0.9, "centre_eV": -4.17, "lower_mark_eV": -7.0, "upper_mark_eV": -2.2}, "P 3p": {"electrons_per_atom": 1.0, "centre_eV": -5.21, "lower_mark_eV": -7.0, "upper_mark_eV": -2.1}, "O 2p": {"electrons_per_atom": 5.0, "centre_eV": -2.33, "lower_mark_eV": -6.8, "upper_mark_eV": -0.3}, "F 2p": {"electrons_per_atom": 5.5, "centre_eV": -2.31, "lower_mark_eV": -5.5, "upper_mark_eV": -0.7}}, "shares_within_0.3_eV_of_the_valence_band_top_percent": {"O 2p": 78, "F 2p": 20, "P 3p": 1, "the rest": 1}, "shares_within_0.3_eV_of_the_conduction_band_bottom_percent": {"Sb 5s": 48, "F 2p": 26, "O 2p": 6, "P 3p": 1, "Sb 5p": 1, "the rest": 18}, "shares_of_the_highest_filled_state_percent": {"O 2p": 78, "F 2p": 20, "P 3p": 1, "the rest": 1}, "shares_of_the_lowest_empty_state_percent": {"Sb 5s": 48, "F 2p": 25, "O 2p": 5, "the rest": 21}}, "ground_state": {"method": "r²SCAN+rVV10", "program": "our DFT code", "energy_above_hull_meV_per_atom": 0, "magnetic_order": "none"}, "run_times": {"this_property": ["Our DFT code, r²SCAN+rVV10 single point with density of states (20 atoms, 80 k-points, 704-point k-mesh for the density of states): 49 s on 16 vCPUs (AMD EPYC)."]}}